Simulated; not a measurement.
{"formula": "BaGa2Si2O8", "space_group": "C2/c", "property": "the electronic and static permittivities, Born charges and optical vibrations at Γ", "method": {"name": "the dielectric response, starting from the crystal as relaxed in r²SCAN0", "program": "our DFT code", "run_in": "r²SCAN0", "as_run": ["Our DFT code calculated the response to a field and the vibrations at Γ by perturbation theory in r²SCAN0, for the relaxed crystal. The force constants come from a coarser k-mesh than usual, and are corrected by the change that r²SCAN shows between the two."], "by_quantity": ["birefringence: r²SCAN0, of the electrons alone, at long wavelengths; in size", "refractive index: r²SCAN0, of the electrons alone, at long wavelengths"], "in_general": "Perturbation theory gives the electronic permittivity and, except in most magnets, the Born charges. Where it can't take the ground state's functional, another stands in. Harmonic vibrations give the ions' part. Against measurements, r²SCAN's electronic permittivity was typically 5% off (HSE06's 2%), at worst 31% high or 66% low, and the top frequency 3%. Across 120 crystals, r²SCAN's static permittivity was typically 4% off below 20, and 21% above. Our DFT code gives the electrons' response and force constants. A repeat uses VASP. Our own scripts take slopes where runs give only forces or Berry phases, impose symmetry and sum rules, find the modes, and apply Gonze and Lee's formulas."}, "notes": ["Our DFT code calculated the response to a field and the vibrations at Γ by perturbation theory in r²SCAN0, for the relaxed crystal. The force constants come from a coarser k-mesh than usual, and are corrected by the change that r²SCAN shows between the two."], "structure": {"cell": {"a": 13.438, "b": 13.194, "c": 8.716, "beta": 100.84}, "sites": [["Ba", "8f", 0.1862, 0.2502, 0.2158], ["Ga", "8f", 0.0764, 0.1244, 0.5343], ["Ga", "8f", 0.1304, 0.4337, 0.8868], ["Si", "8f", 0.0766, 0.3622, 0.5208], ["Si", "8f", 0.1442, 0.0708, 0.9048], ["O", "8f", 0.0446, 0.3679, 0.9917], ["O", "8f", 0.0599, 0.1174, 0.9955], ["O", "8f", 0.1074, 0.2499, 0.4699], ["O", "8f", 0.116, 0.4315, 0.3914], ["O", "8f", 0.1351, 0.0505, 0.4002], ["O", "8f", 0.1364, 0.3838, 0.6957], ["O", "8f", 0.1419, 0.1181, 0.7342], ["O", "8f", 0.2496, 0.1158, 0.0044]], "relaxed_in": "r²SCAN0", "starting_structure": "a measured one from the Crystallography Open Database"}, "values": {"electronic_permittivity": 2.54, "static_permittivity": 7.5, "refractive_index": 1.593, "birefringence": 0.015, "lowest_optical_vibration_at_Γ_in_cm⁻¹": 48, "highest_vibration_at_Γ_without_the_longitudinal_shift_in_cm⁻¹": 1116, "highest_vibration_at_Γ_with_the_longitudinal_shift_in_cm⁻¹": 1136}, "notes_on_the_results": {"notes": ["Electronic permittivity ε∞, with the ions held: 2.54 along b, and from 2.51 to 2.56 in the plane of a and c, with a mean of 2.54. Well below the gap and above the vibrations, the mean gives a refractive index of 1.593, and the birefringence is 0.015.", "Born charges in e, as means over directions, with their range over an element's sites: Ba +2.64, Ga +2.78 to +2.79, Si +3.12 to +3.16, O −1.90 to −1.72.", "Static permittivity, with the ions free and the cell held: 7.39 along b, and from 5.99 to 9.26 in the plane of a and c, with a mean of 7.55. Of the 5.01 that the ions add to the mean, 1.07 comes from the vibration at 64 cm⁻¹ (kinetic energy 56% Ba, 25% O and 13% Ga) and 0.51 from that at 101 cm⁻¹ (53% Ba, 30% O and 12% Ga). The lowest vibration that adds 0.1 or more is at 50 cm⁻¹ (58% Ba, 21% O and 14% Ga), and adds 0.19. The polar vibrations' mean frequency, weighted by what each adds and taken over inverse squares, is 101 cm⁻¹.", "Optical vibrations at Γ, without the longitudinal shift, run from 48 to 1116 cm⁻¹, and number 153. The lowest one's kinetic energy is 78% Ba and 15% O, and the highest one's 68% O and 32% Si. With the field that a long polar wave brings, the highest frequency in any direction is 1136 cm⁻¹."]}, "run_times": {"this_calculation": ["Our DFT code, r²SCAN0 DFPT Γ-point phonons with their ground state (52 atoms, 9 k-points): 2.5 h on 32 vCPUs (AMD EPYC).", "Our DFT code, r²SCAN DFPT Γ-point phonons with their ground state, 2 runs (52 atoms): 2.5 min (9 k-points) and 4.0 min (18 k-points) on 16 vCPUs (Intel Xeon).", "Our DFT code, r²SCAN0 single point (52 atoms, 4 k-points): 18 s on 16 vCPUs (AMD EPYC).", "Our DFT code, r²SCAN0 DFPT permittivity and Born charges with their ground state (52 atoms, 4 k-points): 18 min on 32 vCPUs (AMD EPYC).", "Together these used 93 vCPU-hours."]}}